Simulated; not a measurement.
{"series": "A molecule breaks one of a surface atom's bonds (the etchant: H₂O; the proton's relay: none; the atom's end groups: (OH)₂; the atom's bonds to the solid: 2; the kind of bond: one to the solid)", "what_changes": "the surface and its site", "about": "These values are gathered from the members' own records, and the series may have further members that aren't given here. A pair of members is compared in the methods that have both. The methods disagree on it if two put it in opposite orders, each by more than any stated margin, and it's otherwise too close to tell if one is within that margin. Signs are counted likewise. A percentage is null where the mean size is within the margin. Agreement between methods doesn't show that they're right.", "quantities": [{"quantity": "the barrier from the lowest earlier minimum on the surface to the saddle, in eV", "methods_and_checks": ["Plane-wave PAW DFT on slabs in the DFT code, with no zero-point terms. A learned potential proposed the structures, r²SCAN+rVV10 converged them, and any other method is a single point on those. Where 17 saddles from the same search were set against experiments, mostly for small molecules on silicon and metals, r²SCAN+rVV10's energy from the gas was off by 0.38 eV on average (70% of their mean size), and too low in 16. Against seven measured activation energies of eliminations from silanes, halodisilanes and germanes in the gas, r²SCAN+rVV10 with zero-point terms was off by 0.18 eV on average (8%), and missed our mark on the changes between like reactions (0.28 eV off, or about 100% of their mean size). On those molecules ωB97M-V (7%) and CCSD(T) (5%) met our marks. The highest step of one atom's removal didn't predict the measured activation energies of eight whole etches of Si and SiO₂, and missed our mark. Three of those, all by halogens or their atoms, had a stage for which no path to a stable product was found, and the other five were off by 0.8 eV on average (about 80%). RPBE has no dispersion term, so can put a state that dispersion binds, as it does a large adsorbed molecule, far too high. The methods' agreement is therefore also counted without it. A value “on a cluster” is a hybrid's on the slab, corrected to the named method on a cluster that is cut from it, and so isn't independent of that hybrid's."], "members": [{"member": "amorphous SiO₂ with 4.1 OH per nm²; site 2; (*O)₂Si(OH)₂; bond to *O (a back bond)", "note": "Its own record lists a doubt.", "r²SCAN+rVV10": 1.34, "CCSD(T) on a cluster": 1.48, "HSE06-D3(BJ)": 1.4, "rev-vdW-DF2": 1.3, "RPBE": 1.51, "ωB97M-V": 1.38}, {"member": "α-quartz SiO₂(0001) with 9.7 geminal silanols per nm²; site 1; (*O)₂Si(OH)₂; bond to *O (a back bond)", "r²SCAN+rVV10": 1.89, "CCSD(T) on a cluster": 2.01, "HSE06-D3(BJ)": 2.02, "rev-vdW-DF2": 1.91, "RPBE": 2.07, "ωB97M-V": 1.91}], "agreement": {"margin": 0.03, "all methods but CCSD(T) on a cluster and RPBE": {"on_each_member's_sign": {"agree": 2, "disagree": 0}, "on_each_pair's_order": {"agree": 1, "disagree": 0}}, "all methods": {"on_each_member's_sign": {"agree": 2, "disagree": 0}, "on_each_pair's_order": {"agree": 1, "disagree": 0}}, "HSE06-D3(BJ) against r²SCAN+rVV10": {"on_each_member's_sign": {"agree": 2, "disagree": 0}, "on_each_pair's_order": {"agree": 1, "disagree": 0}, "mean_difference": 0.095, "mean_absolute_difference_as_percent_of_the_mean_size": 5.9, "mean_absolute_difference_in_changes_between_members_as_percent_of_their_mean_size": 12.7}, "rev-vdW-DF2 against r²SCAN+rVV10": {"on_each_member's_sign": {"agree": 2, "disagree": 0}, "on_each_pair's_order": {"agree": 1, "disagree": 0}, "mean_difference": -0.01, "mean_absolute_difference_as_percent_of_the_mean_size": 1.9, "mean_absolute_difference_in_changes_between_members_as_percent_of_their_mean_size": 10.9}, "ωB97M-V against r²SCAN+rVV10": {"on_each_member's_sign": {"agree": 2, "disagree": 0}, "on_each_pair's_order": {"agree": 1, "disagree": 0}, "mean_difference": 0.03, "mean_absolute_difference_as_percent_of_the_mean_size": 1.9, "mean_absolute_difference_in_changes_between_members_as_percent_of_their_mean_size": 3.6}, "CCSD(T) on a cluster against r²SCAN+rVV10": {"on_each_member's_sign": {"agree": 2, "disagree": 0}, "on_each_pair's_order": {"agree": 1, "disagree": 0}, "mean_difference": 0.13, "mean_absolute_difference_as_percent_of_the_mean_size": 8.0, "mean_absolute_difference_in_changes_between_members_as_percent_of_their_mean_size": 3.6}, "RPBE against r²SCAN+rVV10": {"on_each_member's_sign": {"agree": 2, "disagree": 0}, "on_each_pair's_order": {"agree": 1, "disagree": 0}, "mean_difference": 0.175, "mean_absolute_difference_as_percent_of_the_mean_size": 10.8, "mean_absolute_difference_in_changes_between_members_as_percent_of_their_mean_size": 1.8}}}, {"quantity": "the largest rise on the whole way from the reactants to the products, any desorption included, in eV", "methods_and_checks": ["Plane-wave PAW DFT on slabs in the DFT code, with no zero-point terms. A learned potential proposed the structures, r²SCAN+rVV10 converged them, and any other method is a single point on those. Where 17 saddles from the same search were set against experiments, mostly for small molecules on silicon and metals, r²SCAN+rVV10's energy from the gas was off by 0.38 eV on average (70% of their mean size), and too low in 16. Against seven measured activation energies of eliminations from silanes, halodisilanes and germanes in the gas, r²SCAN+rVV10 with zero-point terms was off by 0.18 eV on average (8%), and missed our mark on the changes between like reactions (0.28 eV off, or about 100% of their mean size). On those molecules ωB97M-V (7%) and CCSD(T) (5%) met our marks. The highest step of one atom's removal didn't predict the measured activation energies of eight whole etches of Si and SiO₂, and missed our mark. Three of those, all by halogens or their atoms, had a stage for which no path to a stable product was found, and the other five were off by 0.8 eV on average (about 80%). RPBE has no dispersion term, so can put a state that dispersion binds, as it does a large adsorbed molecule, far too high. The methods' agreement is therefore also counted without it. A value “on a cluster” is a hybrid's on the slab, corrected to the named method on a cluster that is cut from it, and so isn't independent of that hybrid's."], "members": [{"member": "amorphous SiO₂ with 4.1 OH per nm²; site 2; (*O)₂Si(OH)₂; bond to *O (a back bond)", "note": "Its own record lists a doubt.", "r²SCAN+rVV10": 1.34, "CCSD(T) on a cluster": 1.48, "HSE06-D3(BJ)": 1.4, "rev-vdW-DF2": 1.3, "RPBE": 1.51, "ωB97M-V": 1.38}, {"member": "α-quartz SiO₂(0001) with 9.7 geminal silanols per nm²; site 1; (*O)₂Si(OH)₂; bond to *O (a back bond)", "r²SCAN+rVV10": 1.89, "CCSD(T) on a cluster": 2.01, "HSE06-D3(BJ)": 2.02, "rev-vdW-DF2": 1.91, "RPBE": 2.07, "ωB97M-V": 1.91}], "agreement": {"margin": 0.03, "all methods but CCSD(T) on a cluster and RPBE": {"on_each_member's_sign": {"agree": 2, "disagree": 0}, "on_each_pair's_order": {"agree": 1, "disagree": 0}}, "all methods": {"on_each_member's_sign": {"agree": 2, "disagree": 0}, "on_each_pair's_order": {"agree": 1, "disagree": 0}}, "HSE06-D3(BJ) against r²SCAN+rVV10": {"on_each_member's_sign": {"agree": 2, "disagree": 0}, "on_each_pair's_order": {"agree": 1, "disagree": 0}, "mean_difference": 0.095, "mean_absolute_difference_as_percent_of_the_mean_size": 5.9, "mean_absolute_difference_in_changes_between_members_as_percent_of_their_mean_size": 12.7}, "rev-vdW-DF2 against r²SCAN+rVV10": {"on_each_member's_sign": {"agree": 2, "disagree": 0}, "on_each_pair's_order": {"agree": 1, "disagree": 0}, "mean_difference": -0.01, "mean_absolute_difference_as_percent_of_the_mean_size": 1.9, "mean_absolute_difference_in_changes_between_members_as_percent_of_their_mean_size": 10.9}, "ωB97M-V against r²SCAN+rVV10": {"on_each_member's_sign": {"agree": 2, "disagree": 0}, "on_each_pair's_order": {"agree": 1, "disagree": 0}, "mean_difference": 0.03, "mean_absolute_difference_as_percent_of_the_mean_size": 1.9, "mean_absolute_difference_in_changes_between_members_as_percent_of_their_mean_size": 3.6}, "CCSD(T) on a cluster against r²SCAN+rVV10": {"on_each_member's_sign": {"agree": 2, "disagree": 0}, "on_each_pair's_order": {"agree": 1, "disagree": 0}, "mean_difference": 0.13, "mean_absolute_difference_as_percent_of_the_mean_size": 8.0, "mean_absolute_difference_in_changes_between_members_as_percent_of_their_mean_size": 3.6}, "RPBE against r²SCAN+rVV10": {"on_each_member's_sign": {"agree": 2, "disagree": 0}, "on_each_pair's_order": {"agree": 1, "disagree": 0}, "mean_difference": 0.175, "mean_absolute_difference_as_percent_of_the_mean_size": 10.8, "mean_absolute_difference_in_changes_between_members_as_percent_of_their_mean_size": 1.8}}}, {"quantity": "the saddle's energy from the gas, in eV", "methods_and_checks": ["Plane-wave PAW DFT on slabs in the DFT code, with no zero-point terms. A learned potential proposed the structures, r²SCAN+rVV10 converged them, and any other method is a single point on those. Where 17 saddles from the same search were set against experiments, mostly for small molecules on silicon and metals, r²SCAN+rVV10's energy from the gas was off by 0.38 eV on average (70% of their mean size), and too low in 16. Against seven measured activation energies of eliminations from silanes, halodisilanes and germanes in the gas, r²SCAN+rVV10 with zero-point terms was off by 0.18 eV on average (8%), and missed our mark on the changes between like reactions (0.28 eV off, or about 100% of their mean size). On those molecules ωB97M-V (7%) and CCSD(T) (5%) met our marks. The highest step of one atom's removal didn't predict the measured activation energies of eight whole etches of Si and SiO₂, and missed our mark. Three of those, all by halogens or their atoms, had a stage for which no path to a stable product was found, and the other five were off by 0.8 eV on average (about 80%). RPBE has no dispersion term, so can put a state that dispersion binds, as it does a large adsorbed molecule, far too high. The methods' agreement is therefore also counted without it. A value “on a cluster” is a hybrid's on the slab, corrected to the named method on a cluster that is cut from it, and so isn't independent of that hybrid's."], "members": [{"member": "amorphous SiO₂ with 4.1 OH per nm²; site 2; (*O)₂Si(OH)₂; bond to *O (a back bond)", "note": "Its own record lists a doubt.", "r²SCAN+rVV10": 0.65, "CCSD(T) on a cluster": 0.85, "HSE06-D3(BJ)": 0.75, "rev-vdW-DF2": 0.65, "RPBE": 1.16, "ωB97M-V": 0.76}, {"member": "α-quartz SiO₂(0001) with 9.7 geminal silanols per nm²; site 1; (*O)₂Si(OH)₂; bond to *O (a back bond)", "r²SCAN+rVV10": 1.36, "CCSD(T) on a cluster": 1.57, "HSE06-D3(BJ)": 1.5, "rev-vdW-DF2": 1.41, "RPBE": 1.85, "ωB97M-V": 1.47}], "agreement": {"margin": 0.03, "all methods but CCSD(T) on a cluster and RPBE": {"on_each_member's_sign": {"agree": 2, "disagree": 0}, "on_each_pair's_order": {"agree": 1, "disagree": 0}}, "all methods": {"on_each_member's_sign": {"agree": 2, "disagree": 0}, "on_each_pair's_order": {"agree": 1, "disagree": 0}}, "HSE06-D3(BJ) against r²SCAN+rVV10": {"on_each_member's_sign": {"agree": 2, "disagree": 0}, "on_each_pair's_order": {"agree": 1, "disagree": 0}, "mean_difference": 0.12, "mean_absolute_difference_as_percent_of_the_mean_size": 11.9, "mean_absolute_difference_in_changes_between_members_as_percent_of_their_mean_size": 5.6}, "rev-vdW-DF2 against r²SCAN+rVV10": {"on_each_member's_sign": {"agree": 2, "disagree": 0}, "on_each_pair's_order": {"agree": 1, "disagree": 0}, "mean_difference": 0.025, "mean_absolute_difference_as_percent_of_the_mean_size": 2.5, "mean_absolute_difference_in_changes_between_members_as_percent_of_their_mean_size": 7.0}, "ωB97M-V against r²SCAN+rVV10": {"on_each_member's_sign": {"agree": 2, "disagree": 0}, "on_each_pair's_order": {"agree": 1, "disagree": 0}, "mean_difference": 0.11, "mean_absolute_difference_as_percent_of_the_mean_size": 10.9, "mean_absolute_difference_in_changes_between_members_as_percent_of_their_mean_size": 0.0}, "CCSD(T) on a cluster against r²SCAN+rVV10": {"on_each_member's_sign": {"agree": 2, "disagree": 0}, "on_each_pair's_order": {"agree": 1, "disagree": 0}, "mean_difference": 0.205, "mean_absolute_difference_as_percent_of_the_mean_size": 20.4, "mean_absolute_difference_in_changes_between_members_as_percent_of_their_mean_size": 1.4}, "RPBE against r²SCAN+rVV10": {"on_each_member's_sign": {"agree": 2, "disagree": 0}, "on_each_pair's_order": {"agree": 1, "disagree": 0}, "mean_difference": 0.5, "mean_absolute_difference_as_percent_of_the_mean_size": 49.8, "mean_absolute_difference_in_changes_between_members_as_percent_of_their_mean_size": 2.8}}}, {"quantity": "the adsorption energy, in eV", "methods_and_checks": ["Plane-wave PAW DFT on slabs in the DFT code, with no zero-point terms. A learned potential proposed the structures, r²SCAN+rVV10 converged them, and any other method is a single point on those. Where 17 saddles from the same search were set against experiments, mostly for small molecules on silicon and metals, r²SCAN+rVV10's energy from the gas was off by 0.38 eV on average (70% of their mean size), and too low in 16. Against seven measured activation energies of eliminations from silanes, halodisilanes and germanes in the gas, r²SCAN+rVV10 with zero-point terms was off by 0.18 eV on average (8%), and missed our mark on the changes between like reactions (0.28 eV off, or about 100% of their mean size). On those molecules ωB97M-V (7%) and CCSD(T) (5%) met our marks. The highest step of one atom's removal didn't predict the measured activation energies of eight whole etches of Si and SiO₂, and missed our mark. Three of those, all by halogens or their atoms, had a stage for which no path to a stable product was found, and the other five were off by 0.8 eV on average (about 80%). RPBE has no dispersion term, so can put a state that dispersion binds, as it does a large adsorbed molecule, far too high. The methods' agreement is therefore also counted without it. A value “on a cluster” is a hybrid's on the slab, corrected to the named method on a cluster that is cut from it, and so isn't independent of that hybrid's."], "members": [{"member": "amorphous SiO₂ with 4.1 OH per nm²; site 2; (*O)₂Si(OH)₂; bond to *O (a back bond)", "note": "Its own record lists a doubt.", "r²SCAN+rVV10": -0.7, "CCSD(T) on a cluster": -0.62, "HSE06-D3(BJ)": -0.65, "rev-vdW-DF2": -0.64, "RPBE": -0.35, "ωB97M-V": -0.63}, {"member": "α-quartz SiO₂(0001) with 9.7 geminal silanols per nm²; site 1; (*O)₂Si(OH)₂; bond to *O (a back bond)", "r²SCAN+rVV10": -0.53, "CCSD(T) on a cluster": -0.44, "HSE06-D3(BJ)": -0.52, "rev-vdW-DF2": -0.5, "RPBE": -0.22, "ωB97M-V": -0.44}], "agreement": {"margin": 0.03, "all methods but CCSD(T) on a cluster and RPBE": {"on_each_member's_sign": {"agree": 2, "disagree": 0}, "on_each_pair's_order": {"agree": 1, "disagree": 0}}, "all methods": {"on_each_member's_sign": {"agree": 2, "disagree": 0}, "on_each_pair's_order": {"agree": 1, "disagree": 0}}, "HSE06-D3(BJ) against r²SCAN+rVV10": {"on_each_member's_sign": {"agree": 2, "disagree": 0}, "on_each_pair's_order": {"agree": 1, "disagree": 0}, "mean_difference": 0.03, "mean_absolute_difference_as_percent_of_the_mean_size": 4.9, "mean_absolute_difference_in_changes_between_members_as_percent_of_their_mean_size": 23.5}, "rev-vdW-DF2 against r²SCAN+rVV10": {"on_each_member's_sign": {"agree": 2, "disagree": 0}, "on_each_pair's_order": {"agree": 1, "disagree": 0}, "mean_difference": 0.045, "mean_absolute_difference_as_percent_of_the_mean_size": 7.3, "mean_absolute_difference_in_changes_between_members_as_percent_of_their_mean_size": 17.6}, "ωB97M-V against r²SCAN+rVV10": {"on_each_member's_sign": {"agree": 2, "disagree": 0}, "on_each_pair's_order": {"agree": 1, "disagree": 0}, "mean_difference": 0.08, "mean_absolute_difference_as_percent_of_the_mean_size": 13.0, "mean_absolute_difference_in_changes_between_members_as_percent_of_their_mean_size": 11.8}, "CCSD(T) on a cluster against r²SCAN+rVV10": {"on_each_member's_sign": {"agree": 2, "disagree": 0}, "on_each_pair's_order": {"agree": 1, "disagree": 0}, "mean_difference": 0.085, "mean_absolute_difference_as_percent_of_the_mean_size": 13.8, "mean_absolute_difference_in_changes_between_members_as_percent_of_their_mean_size": 5.9}, "RPBE against r²SCAN+rVV10": {"on_each_member's_sign": {"agree": 2, "disagree": 0}, "on_each_pair's_order": {"agree": 1, "disagree": 0}, "mean_difference": 0.33, "mean_absolute_difference_as_percent_of_the_mean_size": 53.7, "mean_absolute_difference_in_changes_between_members_as_percent_of_their_mean_size": 23.5}}}, {"quantity": "the reaction energy, in eV", "methods_and_checks": ["Plane-wave PAW DFT on slabs in the DFT code, with no zero-point terms. A learned potential proposed the structures, r²SCAN+rVV10 converged them, and any other method is a single point on those. Where 17 saddles from the same search were set against experiments, mostly for small molecules on silicon and metals, r²SCAN+rVV10's energy from the gas was off by 0.38 eV on average (70% of their mean size), and too low in 16. Against seven measured activation energies of eliminations from silanes, halodisilanes and germanes in the gas, r²SCAN+rVV10 with zero-point terms was off by 0.18 eV on average (8%), and missed our mark on the changes between like reactions (0.28 eV off, or about 100% of their mean size). On those molecules ωB97M-V (7%) and CCSD(T) (5%) met our marks. The highest step of one atom's removal didn't predict the measured activation energies of eight whole etches of Si and SiO₂, and missed our mark. Three of those, all by halogens or their atoms, had a stage for which no path to a stable product was found, and the other five were off by 0.8 eV on average (about 80%). RPBE has no dispersion term, so can put a state that dispersion binds, as it does a large adsorbed molecule, far too high. The methods' agreement is therefore also counted without it. A value “on a cluster” is a hybrid's on the slab, corrected to the named method on a cluster that is cut from it, and so isn't independent of that hybrid's."], "members": [{"member": "amorphous SiO₂ with 4.1 OH per nm²; site 2; (*O)₂Si(OH)₂; bond to *O (a back bond)", "note": "Its own record lists a doubt. It's to the lowest product found, which is at another bond or site than the path. The path's own is -0.35 eV in r²SCAN+rVV10.", "r²SCAN+rVV10": -0.47, "CCSD(T) on a cluster": -0.42, "HSE06-D3(BJ)": -0.42, "rev-vdW-DF2": -0.49, "RPBE": -0.4, "ωB97M-V": -0.44}, {"member": "α-quartz SiO₂(0001) with 9.7 geminal silanols per nm²; site 1; (*O)₂Si(OH)₂; bond to *O (a back bond)", "note": "It's to the lowest product found. The path's own is +0.23 eV in r²SCAN+rVV10.", "r²SCAN+rVV10": 0.05, "CCSD(T) on a cluster": 0.14, "HSE06-D3(BJ)": 0.19, "rev-vdW-DF2": 0.16, "RPBE": 0.5, "ωB97M-V": 0.1}], "agreement": {"margin": 0.03, "all methods but CCSD(T) on a cluster and RPBE": {"on_each_member's_sign": {"agree": 2, "disagree": 0}, "on_each_pair's_order": {"agree": 1, "disagree": 0}}, "all methods": {"on_each_member's_sign": {"agree": 2, "disagree": 0}, "on_each_pair's_order": {"agree": 1, "disagree": 0}}, "HSE06-D3(BJ) against r²SCAN+rVV10": {"on_each_member's_sign": {"agree": 2, "disagree": 0}, "on_each_pair's_order": {"agree": 1, "disagree": 0}, "mean_difference": 0.095, "mean_absolute_difference_as_percent_of_the_mean_size": 36.5, "mean_absolute_difference_in_changes_between_members_as_percent_of_their_mean_size": 17.3}, "rev-vdW-DF2 against r²SCAN+rVV10": {"on_each_member's_sign": {"agree": 2, "disagree": 0}, "on_each_pair's_order": {"agree": 1, "disagree": 0}, "mean_difference": 0.045, "mean_absolute_difference_as_percent_of_the_mean_size": 25.0, "mean_absolute_difference_in_changes_between_members_as_percent_of_their_mean_size": 25.0}, "ωB97M-V against r²SCAN+rVV10": {"on_each_member's_sign": {"agree": 2, "disagree": 0}, "on_each_pair's_order": {"agree": 1, "disagree": 0}, "mean_difference": 0.04, "mean_absolute_difference_as_percent_of_the_mean_size": 15.4, "mean_absolute_difference_in_changes_between_members_as_percent_of_their_mean_size": 3.8}, "CCSD(T) on a cluster against r²SCAN+rVV10": {"on_each_member's_sign": {"agree": 2, "disagree": 0}, "on_each_pair's_order": {"agree": 1, "disagree": 0}, "mean_difference": 0.07, "mean_absolute_difference_as_percent_of_the_mean_size": 26.9, "mean_absolute_difference_in_changes_between_members_as_percent_of_their_mean_size": 7.7}, "RPBE against r²SCAN+rVV10": {"on_each_member's_sign": {"agree": 2, "disagree": 0}, "on_each_pair's_order": {"agree": 1, "disagree": 0}, "mean_difference": 0.26, "mean_absolute_difference_as_percent_of_the_mean_size": 100.0, "mean_absolute_difference_in_changes_between_members_as_percent_of_their_mean_size": 73.1}}}]}